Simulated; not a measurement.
{"formula": "AgHg2NpO6", "space_group": "P-1", "property": "refractive index and optical absorption", "method": {"name": "r²SCAN+rVV10 by independent particles, moved to HSE06's gap, without excitons, local fields, phonons or spin–orbit coupling", "program": "dft", "known_error": "In our tests on 54 crystals with direct gaps over 1.2 eV, it missed the refractive index measured below the gap by 3% on average, while Abbe numbers were about a quarter too high, and absorption near the edge was often only half the measured."}, "notes": ["The onsets share the error of HSE06's gap. In our three tests on gaps that end in an empty f level, HSE06 without spin–orbit coupling lay 0 to 1.1 eV above the measured optical gap.", "Coordinates of k are in the reciprocal axes of the conventional cell.", "The remaining notes are on the crystal's structure and ground state.", "Where empty 5f levels set the gap, that in r²SCAN+rVV10 can be far narrower than a hybrid functional's, and we haven't tested it against measurement."], "caution": "Some of these results are doubtful; see the notes after them.", "structure": {"cell": {"a": 5.224, "b": 6.087, "c": 6.279, "alpha": 100.22, "beta": 118.83, "gamma": 110.61}, "sites": [["Ag", "1a", 0, 0, 0], ["Hg", "2i", 0.483, 0.1632, 0.7379], ["Np", "1g", 0, 0.5, 0.5], ["O", "2i", 0.0943, 0.8893, 0.7102], ["O", "2i", 0.1235, 0.6344, 0.2697], ["O", "2i", 0.4428, 0.5987, 0.7541]], "relaxed_in": "r²SCAN+rVV10", "starting_structure": "a calculated one from the Alexandria database"}, "values": {"refractive_index_at_long_wavelengths": 2.4, "electronic_permittivity": 5.78, "refractive_index_at_589_nm": 2.54, "refractive_index_at_589_nm_by_polarisation": {"at 52° from a": 2.34, "at 45° from b": 2.45, "at 38° from c": 2.8}, "birefringence_at_long_wavelengths": 0.364, "birefringence_at_589_nm": 0.465, "abbe_number": null, "onset_of_direct_absorption_at_1_per_μm_eV": 1.87, "onset_above_band_gap_eV": 0.14, "onset_of_direct_absorption_at_10_per_μm_eV": 2.86, "direct_absorption_at_589_nm_per_μm": 1.0, "efficiency_of_an_ideal_solar_cell_0.5_μm_thick_by_direct_absorption_percent": 19.9}, "ground_state": {"method": "r²SCAN+rVV10", "program": "dft", "energy_above_hull_meV_per_atom": 59, "magnetic_order": "none"}, "notes_on_the_results": {"notes": ["Every transition is moved up by 1.48 eV, which makes the least direct gap 1.79 eV, as in HSE06. The band gap in HSE06 is 1.73 eV, and without phonons nothing is absorbed between the two.", "The transition across r²SCAN+rVV10's least direct gap, at the zone-boundary point k = (0, 0, 0.5), is forbidden or nearly so: its Kane energy 2|p|²/m is under 0.01 eV. No transition at that point up to 3.0 eV higher has a mean Kane energy of 1 eV.", "Some polarisation reaches 1 per μm at 1.84 eV, and at 1.94 eV all of them do, a spread of 0.10 eV. The first polarisation lies at 34° from a and the last at 27° from b, 75° apart.", "Up to 9 eV, the mean ε₂, smoothed by 0.1 eV, has 5 peaks, of which the lowest in energy and the most prominent are 0.50 at 2.0 eV, 3.9 at 3.4 eV, 4.9 at 4.1 eV and 5.6 at 7.3 eV.", "Light of 589 nm lies above the direct gap, so the index there is the real part of a complex one, which we haven't tested and which can change fast with the wavelength. The mean index rises by 0.0394 from 656 to 486 nm, for an Abbe number of 39.2, which doesn't count, since the crystal absorbs at or near those wavelengths.", "Sunlight (AM1.5G) offers 21.5 mA/cm² above the band gap of 1.73 eV, of which a film 500 nm thick on a mirror, with no reflection at its front, absorbs 15.2 by direct transitions. With only the radiative loss of a perfect absorber with that gap, a film's efficiency would be 19.9%. That is as uncertain as the absorption near the edge.", "The shift exceeds the gap that it corrects, so the strength of the absorption near the edge is uncertain. With an empty 5f shell, the real absorption can begin far under HSE06's gap. UO₃'s begins about 1 eV under it (Wei et al., Chem. Sci. 16, 6744, 2025), and uranyl salts absorb from 2.5 eV (Skrodzki et al., Sci. Rep. 8, 11629, 2018), though our HSE06 gives UO₂F₂ a gap of 5.0 eV. If p, d or f levels of Hg and Np form a band edge, spin–orbit coupling mixes them, which can brighten a weak or forbidden transition, though not one that parity forbids, and can shrink the spread between polarisations. r²SCAN+rVV10 misplaces the f levels of Np, so the transitions from or to them are unreliable.", "Spin–orbit coupling, which is left out, narrows the least direct gap by 0.27 eV, and may move the onsets by as much. The absorption at 589 nm could then be much stronger.", "The remaining notes are on the crystal's structure and ground state.", "The crystal's strongest bonds, judged by their lengths, formed layers before its relaxation, and now form a three-dimensional network."]}, "run_times": {"this_property": ["HSE06 single point with band energies (10 atoms, 5×5×5 k-mesh, bands at 7 k-points): 2.7 min on 16 vCPUs (Intel Xeon).", "r²SCAN+rVV10 single point with independent-particle optics, 2 runs (10 atoms, 252 k-points): 11 s (1 k-point for the optics, 25 empty bands) and 66 s (44 empty bands, k·p interpolation between the k-points) on 16 vCPUs (AMD EPYC).", "Together these used 64 vCPU-minutes."]}}